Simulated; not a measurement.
{"kind": "a ferroelectric domain wall in a random alloy", "material": "Al₀.₅₀₀Ga₀.₅₀₀N", "phase": "wurtzite (P6₃mc), whose non-polar parent has flat hexagonal layers. That phase is assumed, and needn't be the stable one, nor switch in practice", "condition": "on its own relaxed lattice", "wall": "180° wall on (21-30), an IDB* with a kink every 2½ cells, whose step moves those kinks", "method": "Plane-wave PAW DFT at 0 K, with no applied field and no zero-point energy, in the DFT code, whose builds are named with the runs below. The main method is r²SCAN+rVV10, on whose forces the structures were relaxed. The periodic cell has 216 sites and two walls, and is 28 Å long. It holds one random arrangement (number 1), with the guests spread evenly over the planes, and its lattice is the single domain's, relaxed in the host's shape. The wall's energy is the mean of four walls, from two cells in which the domains have changed places, so that the alloy's local preference for either domain cancels. One wall was then put at four places, 1.0 Å apart, which climbing elastic bands join. The learned potential PET-MAD proposed starts and steps. It relaxed 6 shaken copies of each single domain, 11 of each place of the wall and several starting paths for each band, and DFT tried the lowest. A copy of a single domain in which a row had reversed wasn't counted, though in a rich alloy one can be lower. The values in r²SCAN, PBEsol, LDA and HSE06 are single points on the main method's structures, stretched as each one's lattice of the pure host is, which tend to agree better than separate relaxations would. In a rich alloy the pure host's stretch leaves the other methods under stress. The DFT code's energies are on a shifted 2×2×1 k-mesh, at a cutoff of 540 eV (510 in HSE06). Its search for lower electronic states was on for each of those points, which were closed shells, without spin. Each step reverses only two columns, so its barrier goes by the few cations in those, and no mean is given.", "numerical_checks": "One arrangement in a small cell is only a sample. Along one series of AlScN the wall's energy strayed from a smooth trend by up to about 20%. Barriers hold only for the cell that is named, since in AlN eight lone defects' effects on one changed by 100% of their mean size, on average, in a cell of twice the area.", "series": ["The 180° wall on (21-30), an IDB* with a kink every 2½ cells, whose step moves those kinks, in AlN alloyed with Ga, in arrangement 1, changing the share of its Al that is replaced", "The 180° wall on (21-30), an IDB* with a kink every 2½ cells, whose step moves those kinks, in AlN with about 50% of its Al replaced, in arrangement 1, changing the guests"], "lab_check": "No measured barrier or binding energy was found, nor any directly measured wall energy, so those are unchecked. The main method met five of six marks on walls' structure and gap, which were set beforehand. At GaN's (10-10) wall one domain's Ga layers lie 7.5 pm along c from the other's N layers, against a measured 8 ± 1 (7% less), and the wall expands by 4.7 pm, against 0 ± 4, which is the miss (1.7% of the planes' spacing; Labat et al., doi:10.1021/acsnano.5b03857). That plane is lower than (11-20), as is seen. The gap there is unchanged within 0.4%, where luminescence suggests a fall of 0.55% (arXiv:1607.04036). That met its mark only barely, so small changes of a gap shouldn't be trusted. In GaN with 31% Sc, the steps between facing columns are 2% larger for the metals, and 15% smaller for N, than those imaged in a film that its authors modelled at that share (arXiv:2312.08645).", "wall_energy_mJ_per_m2": {"r²SCAN+rVV10": 348, "r²SCAN": 331, "PBEsol": 332, "LDA": 353, "HSE06": 328}, "agreement": "The methods agree on the sign of the wall's energy, and span 7% of the largest value.", "frame": "The wall lies in the xy plane, with the domain A above it and B below, and a step moves it upwards, so that B grows. From the non-polar parent, A's cations are shifted against its anions towards +x, and B's towards −x, and at a 90° wall both towards +z as well. A row is a line of atoms along x.", "steps": [{"band": 1, "cations_in_the_rows_that_reverse": {"Al": 2, "Ga": 2}, "barrier_upwards_and_downwards_eV": {"r²SCAN+rVV10": [1.062, 1.053], "r²SCAN": [1.062, 1.054], "PBEsol": [0.985, 0.976], "LDA": [1.021, 1.016], "HSE06": [1.052, 1.05]}}, {"band": 2, "cations_in_the_rows_that_reverse": {"Al": 2, "Ga": 2}, "barrier_upwards_and_downwards_eV": {"r²SCAN+rVV10": [1.118, 1.126], "r²SCAN": [1.119, 1.126], "PBEsol": [1.035, 1.039], "LDA": [1.077, 1.077], "HSE06": [1.114, 1.118]}}, {"band": 3, "cations_in_the_rows_that_reverse": {"Al": 2, "Ga": 2}, "barrier_upwards_and_downwards_eV": {"r²SCAN+rVV10": [1.287, 1.266], "r²SCAN": [1.29, 1.268], "PBEsol": [1.188, 1.169], "LDA": [1.227, 1.208], "HSE06": [1.275, 1.252]}}], "in_r²SCAN+rVV10": {"lattice_Å": {"a": 3.138, "c": 5.083}, "shift_between_the_domains_as_a_share_of_the_pure_host's": 1.05, "wall's_area_in_the_cell_Å2": 84.4, "pure_host's_wall_energy_mJ_per_m2": 292, "bonds_and_charges": {"about": "An ion's neighbours are the counter-ions within 1.27 times the mean of its three shortest bonds.", "in_a_single_domain": {"Al": {"ions_by_number_of_neighbours": {"4": 54}, "shortest_mean_longest_bond_Å": [1.875, 1.892, 1.91], "least_and_most_Bader_charge": [2.5, 2.5]}, "N": {"least_and_most_Bader_charge": [-2.49, -1.68]}, "Ga": {"ions_by_number_of_neighbours": {"4": 54}, "shortest_mean_longest_bond_Å": [1.928, 1.943, 1.964], "least_and_most_Bader_charge": [1.66, 1.67]}}, "within_2.9_Å_of_the_walls": {"Al": {"ions_by_number_of_neighbours": {"4": 24}, "shortest_mean_longest_bond_Å": [1.849, 1.887, 1.921], "least_and_most_Bader_charge": [2.5, 2.5]}, "N": {"least_and_most_Bader_charge": [-2.5, -1.68]}, "Ga": {"ions_by_number_of_neighbours": {"4": 24}, "shortest_mean_longest_bond_Å": [1.893, 1.935, 1.997], "least_and_most_Bader_charge": [1.66, 1.69]}}}}, "gap_on_the_k-mesh,_which_misses_Γ,_in_a_single_domain_and_with_the_walls_eV": {"r²SCAN+rVV10": [4.36, 4.33], "HSE06": [5.22, 5.18]}, "structure_in_r²SCAN+rVV10": {"about": "The atoms within 2.9 Å of the plane where the domains were joined, in Å.", "cell": [[10.166, 0.0, 0.0], [0.0, 8.303, 0.0], [0.01, 2.963, 27.827]], "atoms": ["Al -0.445 2.370 -2.748", "N 2.680 2.402 -2.800", "Ga 4.631 2.380 -2.785", "N 7.827 2.341 -2.792", "Al 2.078 4.144 -2.418", "N 0.183 4.118 -2.375", "Ga 7.185 4.140 -2.410", "N 5.250 4.178 -2.454", "Al -0.484 7.718 -1.698", "N 2.731 7.714 -1.729", "Ga 4.661 7.712 -1.730", "N 7.788 7.706 -1.737", "Ga 2.084 1.182 -1.444", "N 0.087 1.174 -1.406", "Al 7.225 1.175 -1.442", "N 5.309 1.187 -1.451", "Al -0.444 4.773 -0.720", "N 2.687 4.736 -0.757", "Ga 4.667 4.785 -0.731", "N 7.808 4.777 -0.699", "Ga 2.088 6.500 -0.395", "N 0.097 6.524 -0.372", "Al 7.207 6.511 -0.392", "N 5.294 6.537 -0.351", "Al 0.236 1.794 0.378", "N 2.144 1.774 0.390", "Ga 5.365 1.792 0.388", "N 7.346 1.810 0.333", "Ga 2.786 3.519 0.744", "N -0.351 3.529 0.702", "Al 7.900 3.541 0.724", "N 4.761 3.555 0.765", "Al 0.242 7.126 1.415", "N 2.153 7.114 1.433", "Al 5.388 7.118 1.433", "N 7.296 7.093 1.402", "Ga 2.831 0.578 1.722", "N -0.318 0.584 1.701", "Ga 7.911 0.584 1.717", "N 4.779 0.558 1.754", "Ga 0.271 4.161 2.416", "N 2.213 4.130 2.470", "Al 5.376 4.152 2.426", "N 7.271 4.175 2.383", "Ga 2.852 5.927 2.758", "N -0.391 5.957 2.729", "Al 7.887 5.931 2.743", "N 4.803 5.923 2.760"]}, "run_times": ["r²SCAN+rVV10 relaxation of the unit cell, with starts or steps proposed by the learned potential PET-MAD, and its Berry phases (4 atoms): 26 s on 8 vCPUs (AMD EPYC).", "r²SCAN+rVV10 relaxations and elastic bands of a clean wall in the DFT code, with starts or steps proposed by the learned potential PET-MAD (108 atoms): 710 s on 8 vCPUs (AMD EPYC).", "r²SCAN+rVV10 single points, with a search for lower electronic states (108 atoms): 142 s on 8 vCPUs (AMD EPYC).", "r²SCAN+rVV10 relaxations of the alloy's two single domains, in the DFT code, with starts or steps proposed by the learned potential PET-MAD (216 atoms): 450 s on 8 vCPUs (AMD EPYC).", "r²SCAN+rVV10 relaxations of the alloy with the wall at one place, in the DFT code, with starts or steps proposed by the learned potential PET-MAD, 5 runs (216 atoms): 234 to 263 s each on 8 vCPUs (AMD EPYC).", "r²SCAN+rVV10 elastic bands of one step of the wall, in the DFT code, with starts or steps proposed by the learned potential PET-MAD, 2 runs (216 atoms): 1,135 to 1,149 s each on 8 vCPUs (AMD EPYC).", "r²SCAN+rVV10 elastic bands of one step of the wall, in the DFT code, with starts or steps proposed by the learned potential PET-MAD (216 atoms): 1,104 s on 16 vCPUs (AMD EPYC).", "r²SCAN+rVV10 single points, with a search for lower electronic states (216 atoms): 635 s on 16 vCPUs (AMD EPYC).", "r²SCAN relaxation of the unit cell, with starts or steps proposed by the learned potential PET-MAD, and its Berry phases (4 atoms): 22 s on 8 vCPUs (AMD EPYC).", "r²SCAN single points, with a search for lower electronic states (216 atoms): 343 s on 16 vCPUs (AMD EPYC).", "PBEsol relaxation of the unit cell, with starts or steps proposed by the learned potential PET-MAD, and its Berry phases (4 atoms): 20 s on 8 vCPUs (AMD EPYC).", "PBEsol single points, with a search for lower electronic states (216 atoms): 243 s on 16 vCPUs (AMD EPYC).", "LDA relaxation of the unit cell, with starts or steps proposed by the learned potential PET-MAD, and its Berry phases (4 atoms): 17 s on 8 vCPUs (AMD EPYC).", "LDA single points, with a search for lower electronic states (216 atoms): 265 s on 16 vCPUs (AMD EPYC).", "HSE06 relaxation of the unit cell, with starts or steps proposed by the learned potential PET-MAD (4 atoms): 19 s on 8 vCPUs (AMD EPYC).", "HSE06 single points, with a search for lower electronic states (216 atoms): 169 s on one H200."]}